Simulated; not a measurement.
{"formula": "CaLa3Pt3", "space_group": "R-3", "property": "electric field gradients and quadrupole couplings", "method": {"name": "r²SCAN", "program": "dft", "known_error": "These runs use's own PAW data, which differ from the ground state's."}, "notes": ["The gradients are for atoms at rest. Vzz is the tensor's principal value of largest size. A coupling is the size of eQVzz/h, for the isotope's tabulated quadrupole moment Q (Stone, IAEA, INDC(NDS)-0833, 2021).", "Spin–orbit coupling is left out, which can move the gradients at and beside Pt. In our tests it moved some heavy elements' by next to nothing, and Bi's in Bi₂Se₃ by over half.", "We haven't compared a gradient at Pt with measurement, so the known error doesn't cover it."], "caution": "Some of these results are doubtful; see the notes after them.", "values": {"sites": {"Ca": {"Vzz_1e21_V_per_m2": 2.43, "asymmetry": 0.0, "isotope": "43Ca", "quadrupole_coupling_size_MHz": 2.4, "highest_NQR_line_MHz": 0.514}, "La": {"Vzz_1e21_V_per_m2": 3.44, "asymmetry": 0.78, "isotope": "139La", "quadrupole_coupling_size_MHz": 17.1, "highest_NQR_line_MHz": 3.43}, "Pt": {"Vzz_1e21_V_per_m2": -17.1, "asymmetry": 0.77, "Vzz_axis": "at 66° to its shortest bond (to La)"}}}, "structure": {"cell": {"a": 8.94, "c": 17.35}, "sites": [["Ca", "6c", 0, 0, 0.1741], ["La", "18f", 0.0172, 0.2882, 0.5979], ["Pt", "18f", 0.0085, 0.3779, 0.432]], "relaxed_in": "r²SCAN", "starting_structure": "a calculated one from the Alexandria database"}, "ground_state": {"method": "r²SCAN", "program": "dft", "energy_above_hull_meV_per_atom": 41, "magnetic_order": "none"}, "notes_on_the_results": {"notes": ["By Löwdin's projections in the DFT code, Pt's d orbitals hold 9.04 electrons, and dxy + dx²−y² − (dxz + dyz)/2 − dz² is 0.00, with z along the axis of Vzz. These counts move charge from anions to cations, so they compare only between sites with like neighbours, and to about 0.03 electron. A positive imbalance makes Vzz more positive, but uneven p orbitals, which aren't counted, often outweigh it.", "The gradient at Pt is what is left of large parts that cancel.", "At Ca and La, a coarser mesh of k-points may change the gradient by up to a quarter, or by 0.04 × 10²¹ V/m² where it is small."]}, "run_times": {"this_property": ["r²SCAN single point with electric field gradients (14 atoms, 8×8×8 k-mesh): 3.0 min on 4 vCPUs (Intel Xeon).", "r²SCAN single point with electric field gradients on a coarser k-mesh as a check (14 atoms, 324 k-points): 92 s on 4 vCPUs (Intel Xeon).", "r²SCAN single point (14 atoms, 324 k-points): 25 s on 16 vCPUs (AMD EPYC).", "Together these used 25 vCPU-minutes."]}}